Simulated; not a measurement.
{"formula": "LaPtBi2", "space_group": "P4/nmm", "property": "relaxed structure and formation energy", "method": {"name": "r²SCAN+rVV10", "program": "dft"}, "notes": ["A learned potential took the relaxation's first steps, and DFT finished it. No distortion of lower symmetry was looked for, except any that an order of spins or orbitals brings, so the crystal may be unstable against one.", "The hull is built from a list of measured and predicted phases of these elements, in the same method. Most of those were relaxed by a learned potential and then loosely by DFT, which in a few left the potential's cell as it was.", "In our tests the cohesive energies of 22 transition metals missed by 0.4 eV per atom on average, and a compound carries its elements' errors in proportion.", "Without spin–orbit coupling, which lowers free atoms of Tl, Pb, Bi and Po, the cohesive energy is too high.", "The states at the Fermi level are averaged over about 0.1 eV.", "A label such as Bi1 counts that element's sites, in the structure's order.", "The formation energy is relative to double hcp La, fcc Pt and rhombohedral Bi.", "Our list of phases has no other structure of this formula, so none was compared."], "structure": {"origin_choice": 2, "cell": {"a": 4.713, "c": 9.777}, "sites": [["La", "2c", 0.25, 0.25, 0.2304], ["Pt", "2a", 0.75, 0.25, 0], ["Bi", "2b", 0.75, 0.25, 0.5], ["Bi", "2c", 0.25, 0.25, 0.8429]], "relaxed_in": "r²SCAN+rVV10", "before_relaxation": {"source": "a calculated one from the Alexandria database", "space_group": "P4/nmm", "origin_choice": 2, "cell": {"a": 4.775, "c": 9.719}, "sites": [["La", "2c", 0.25, 0.25, 0.2255], ["Pt", "2a", 0.75, 0.25, 0], ["Bi", "2b", 0.75, 0.25, 0.5], ["Bi", "2c", 0.25, 0.25, 0.8345]]}}, "values": {"formation_energy_eV_per_atom": -0.786, "energy_above_hull_meV_per_atom": 78, "cohesive_energy_eV_per_atom": 4.65, "band_gap_eV": 0.0, "states_at_fermi_level_per_eV_per_atom": 0.71, "unenhanced_sommerfeld_coefficient_mJ_per_K2_per_mol_of_atoms": 1.67, "density_g_per_cm3": 11.5, "volume_Å3_per_atom": 27.15, "magnetic_order": "none", "formation_energy_with_spin_orbit_eV_per_atom": -0.745, "band_gap_with_spin_orbit_eV": 0.0, "states_at_fermi_level_with_spin_orbit_per_eV_per_atom": 0.73, "dimensions_of_bonding": 3, "is_polar": false, "nearest_neighbours_Å": {"Pt–Bi": 2.81, "La–Pt": 3.26, "Bi–Bi": 3.33}, "neighbours": {"La": "4 Pt at 3.26 Å and 8 Bi (4 at 3.41 and 4 at 3.54 Å) [1 more Bi at 3.79 Å]", "Pt": "4 Bi at 2.81 Å, 4 La at 3.26 Å and 4 Pt at 3.33 Å", "Bi1": "4 Bi at 3.33 Å and 4 La at 3.54 Å", "Bi2": "4 Pt at 2.81 Å and 4 La at 3.41 Å [1 more La at 3.79 Å]"}, "lowest_mixture_of_other_formulas": [{"formula": "LaPtBi", "space_group": "F-43m", "share_of_atoms": 0.5, "formation_energy_eV_per_atom": -1.148, "structure_is_from": "the Materials Project"}, {"formula": "LaBi2", "space_group": "C2/m", "share_of_atoms": 0.25, "formation_energy_eV_per_atom": -0.887, "structure_is_from": "our own calculations"}, {"formula": "PtBi2", "space_group": "Pbca", "share_of_atoms": 0.25, "formation_energy_eV_per_atom": -0.274, "structure_is_from": "the Materials Project"}], "energy_above_that_mixture_meV_per_atom": 78}, "notes_on_the_results": {"notes": ["The values with spin–orbit coupling rest on a further run, with no atom moved. All the others leave it out. In our tests on four compounds of Pb, formation energies lay 0.12 eV per atom below measured enthalpies on average without the coupling, and 0.03 below with it. The coupling's change in the states at the Fermi level is only rough, above all near a band's edge, since its tetrahedra aren't corrected for the bands' curvature.", "No lower state came from starting with parallel or opposed spins."], "on_the_method": {"known_error": "On compounds with a large volume per atom in our tests, it missed measured formation enthalpies by 0.06 eV per atom and volumes by 1.7% on average. Its competing phases and elements may have used any of our builds. Put on one zero, their energies agreed within 0.13 meV per atom in nine of ten, but about one magnetic run in fifty ended in another state."}}, "run_times": {"relaxation_and_ground_state": ["The learned potential PET-MAD, first guess at the structure, which DFT may not use (8 atoms): 13 s on 4 vCPUs (AMD EPYC).", "r²SCAN+rVV10 single point, 7 runs (8 atoms): from 12 s (144 k-points, light settings) to 29 s (144 k-points, spin-polarised, light settings) on 4 vCPUs (Intel Xeon), summing to 2.6 min.", "r²SCAN+rVV10 single point, 3 runs (16 atoms, 72 k-points, spin-polarised, light settings): 5 to 20 s each on 16 vCPUs, summing to 30 s.", "r²SCAN+rVV10 relaxation, 2 runs (8 atoms): 6 s (432 k-points, 3 steps) and 11 s (192 k-points, 6 steps) on 16 vCPUs.", "r²SCAN+rVV10 single point with band energies (8 atoms, 196 k-points, bands at 121 k-points): 15 s on 16 vCPUs (Intel Xeon).", "r²SCAN+rVV10 single point with density of states (8 atoms, 108 k-points, 864-point k-mesh for the density of states): 5 s on 16 vCPUs (AMD EPYC).", "r²SCAN+rVV10+SOC single point with density of states (8 atoms, 108 k-points, 864-point k-mesh for the density of states): 24 s on 16 vCPUs (Intel Xeon).", "Together these used 36 vCPU-minutes."]}}